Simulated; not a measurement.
{"step": "Zn(C2H5)2F* + MoF4* → Mo(C2H5)F4* + Zn(C2H5)F*", "face": "Mo(110)", "about": "Part of a network of reactions for the thermal atomic layer deposition of Mo on itself. The slab was cut from the crystal at rev-vdW-DF2's lattice (a = 3.149 Å), and is 6.7 Å thick, with its lowest 50% of atoms held. In rev-vdW-DF2's tests of this slab with Cl, CO and an adatom, a finer k-mesh than the energies' moved an energy of adsorption by up to 0.03 eV (1.5%), a wider cell (where the site was the same) by 0.02 eV (0.8%), and more held layers by 0.02 eV (0.9%), where the percentages are of those energies' mean size. ", "method": "Plane-wave PAW DFT in our DFT code. rev-vdW-DF2 made the structures and vibrations, from starts that learned potentials proposed, and r²SCAN+rVV10, optB88-vdW and RPBE are single points on those structures. optB88-vdW is close kin to rev-vdW-DF2, so their agreement shows little, and RPBE has no dispersion, so it binds large fragments too weakly. A star marks what is adsorbed. Each fragment is alone in its cell on a clean face, where a film that grows is crowded and rough. Energies are electronic, with no zero-point energy unless they say so. The slab is Mo100, with its lowest 50 atoms held, in a cell of 1.75 nm² by 25 Å, with a dipole correction. Its k-mesh is 2×2 shifted for structures and 3×3 for energies, which are extrapolated from a Gaussian smearing of 0.2 eV. Each energy had a search for lower electronic states. rev-vdW-DF2's also tested for a magnet, and the other methods have spin only where it found one. Wavenumbers are with the slab held still, so by the reduced mass the stretch of a bond to one of its atoms is too low, by up to about half where that atom is much the lighter. Reactants and products are each at their lowest found, and apart, from runs that aren't among those timed here. Atoms count as bonded within 1.22 times the sum of their covalent radii plus 0.1 Å, and hollows of different stacking aren't told apart.", "search": "The learned potential PET-MAD began 36 scans and 80 guesses with the bonds half made, and refined the lowest. Another learned potential climbed from 32 copies of the lowest tops. DFT tried 4 of the lowest paths, and a lower one may exist. Moves between sites and conformers are taken to be faster than the step. One calculator jumped between all these structures, which is the likely cause of any warning on its trajectory's energy.", "known_errors": ["Against 15 barriers of small molecules on Ru, Rh, Ir and NiAl, derived from measurements (three are those of functionals that match molecular beams, one of them RPBE), the mean absolute error was 0.41 eV (46% of the mean size) in rev-vdW-DF2, 0.50 (55%) in r²SCAN+rVV10, 0.35 (39%) in optB88-vdW and 0.16 (18%) in RPBE. On average rev-vdW-DF2 put the 7 from the gas 0.56 eV (77%) too low, the 5 splittings on the surface 0.29 eV (31%) too low and the 3 recombinations 0.28 eV (22%) too high. In rev-vdW-DF2, 29 differences between them of over 0.2 eV (0.87 on average) were 58% off, and 86% had the right sign. So rev-vdW-DF2 missed our pass mark (0.2 eV and 25%, with differences under 50% off and 85% right in sign). RPBE met it. Trends between faces are barely tested. No measured case had a halogen, a precursor or a large ligand, or was on Mo or a silicide.", "In all 26 whole reactions that were checked against tabulated enthalpies (of metal halides, carbonyls and RuO₄), all four methods put the way from the gaseous precursor to the film too far uphill, by a mean 1.6 to 1.9 eV a molecule (47% to 57% of the mean size). Their spread doesn't show this error, and how it's shared among the steps is unknown.", "A random 162 steps were searched again on PET-MAD alone, about three times as hard and from another seed. In rev-vdW-DF2 its top was over 0.1 eV lower (about 14% of a typical barrier) in 24, and that much higher in 11. Only 10 of the lower ones were converged saddles that lead to the products, and those were at most 0.5 eV lower.", "As a test of the program alone, VASP made r²SCAN+rVV10 single points on the same structures for 1099 steps of smaller fragments without spin. Its barriers differed from our DFT code's by a mean 0.004 eV (0.6% of their mean size), and by at most 0.03."], "outcome": "On the lowest proposed path DFT couldn't converge this step's saddle, so the barrier is only an estimate, which may be too high or too low. The top is no stationary point: DFT relaxed it with its reacting coordinates held where PET-MAD's path was highest, and with springs on any other bond within the adsorbate that was about to part. Its distances from the slab were held too, as a first relaxation slid away from that point or was otherwise unsound. ", "reaction_energy_eV": {"rev-vdW-DF2": 0.12, "r²SCAN+rVV10": 0.17, "optB88-vdW": 0.2, "RPBE": 0.37, "range": "0.25 eV, 116% of their mean size (0.08 eV without RPBE)", "signs": "agree"}, "in_rev-vdW-DF2": {"apart": {"Zn(C2H5)2F*": "Zn to 3 Mo; C to 1 Mo (×2); F to 1 Mo", "MoF4*": "Mo to 4 Mo; F to 1 Mo (×4)", "Mo(C2H5)F4*": "Mo to 4 Mo; C to 2 Mo; H to 1 Mo; F to 1 Mo (×3)", "Zn(C2H5)F*": "Zn to 4 Mo; C to 1 Mo; H to 1 Mo; F to 1 Mo"}, "at_the_top": {"bonds_to_the_slab_Å": {"Zn1–Mo(s)": [2.61, 2.65, 2.73], "C2–Mo(s)": [2.49], "C5–Mo(s)": [2.47], "H8–Mo(s)": [2.05], "F16–Mo(s)": [2.13, 2.37], "Mo17–Mo(s)": [2.39, 2.67, 2.91], "F18–Mo(s)": [2.28, 2.29], "F19–Mo(s)": [2.25, 2.26], "F20–Mo(s)": [2.21]}, "own_bonds_Å": {"Zn1–C2": 2.2, "C2–C5": 1.51, "C5–H8": 1.15, "Zn1–C9": 2.0, "C9–C12": 1.53, "Zn1–F16": 2.2, "Mo17–F18": 2.14, "Mo17–F19": 2.15, "Mo17–F20": 2.02, "Mo17–F21": 1.9}, "bader_charge_e": -2.31, "bader_charges_e": {"Zn1": 0.58, "C2": -0.37, "C5": -0.1, "C9": -0.32, "C12": 0.03, "F16": -0.72, "Mo17": 1.33, "F18": -0.71, "F19": -0.72, "F20": -0.69, "F21": -0.64}, "work_function_eV": {"clean": 4.84, "with_it": 4.53}, "d_band_centre_of_the_bonded_atoms_when_clean_eV": -0.2, "largest_move_of_a_slab_atom_Å": 0.19, "wavenumbers_cm-1": "27i 48 55 60 81 84 92 113 119 132 133 141 151 164 173 189 193 211 217 226 230 237 241 250 286 315 331 358 370 376 406 458 459 535 592 884 885 933 936 981 1006 1073 1137 1180 1185 1282 1347 1353 1359 1361 1431 1440 1505 2374 2717 2756 2797 2904 2912 2948 2962 2983 2991", "structure_Å": "Zn1 0.00 0.00 2.09; C2 1.20 1.79 2.51; H3 0.86 1.30 3.45; H4 2.30 1.68 2.56; C5 0.78 3.24 2.52; H6 1.62 3.91 2.25; H7 0.41 3.60 3.50; H8 -0.16 3.45 1.90; C9 -0.17 -1.83 2.90; H10 -1.07 -1.75 3.53; H11 -0.42 -2.66 2.20; C12 1.09 -2.18 3.69; H13 1.00 -3.17 4.17; H14 1.31 -1.44 4.47; H15 1.98 -2.23 3.03; F16 -2.05 0.73 1.81; Mo17 -3.09 4.13 2.05; F18 -4.29 2.36 1.97; F19 -5.07 4.92 1.82; F20 -2.66 6.09 2.30; F21 -1.95 3.22 3.27; Mo(s) -0.17 -1.63 0.06; Mo(s) -1.11 1.02 -0.09; Mo(s) 1.61 1.06 0.16; Mo(s) 0.78 3.61 0.08; Mo(s) -3.74 1.06 0.18; Mo(s) -4.77 3.54 0.07; Mo(s) -1.93 3.69 0.00; Mo(s) -2.82 6.27 0.10; Mo(s) -5.67 6.17 0.04"}}, "notes": ["Whatever has over nine atoms other than H is in a wider cell than the rest. Each energy is taken against its own cell's clean slab."], "run_times": ["a search for a fragment's poses with the learned potential PET-MAD (116 atoms): 834 s on 16 vCPUs (AMD EPYC).", "a search for a step's saddles with the learned potential PET-MAD (121 atoms): 4,743 s on 16 vCPUs (AMD EPYC).", "rev-vdW-DF2 search for a saddle and its ends in our DFT code, with the learned potential PET-MAD choosing the steps (121 atoms): 8,104 s on 16 vCPUs (Intel Xeon).", "rev-vdW-DF2 relaxation of a slab in our DFT code (100 atoms): 112 s on 16 vCPUs (AMD EPYC).", "rev-vdW-DF2 single point on a slab in our DFT code, with a search for lower electronic states, 2 runs (100 atoms): 64 to 610 s each on 16 vCPUs (AMD EPYC).", "r²SCAN+rVV10 single point on a slab in our DFT code, with a search for lower electronic states, 2 runs (100 to 121 atoms): 253 to 742 s each on 16 vCPUs (AMD EPYC, Intel Xeon).", "optB88-vdW single point on a slab in our DFT code, with a search for lower electronic states, 2 runs (100 to 121 atoms): 78 to 250 s each on 16 vCPUs (AMD EPYC, Intel Xeon).", "RPBE single point on a slab in our DFT code, with a search for lower electronic states, 2 runs (100 to 121 atoms): 63 to 120 s each on 16 vCPUs (AMD EPYC).", "searches for saddles and their ends with a learned potential, and not DFT (121 atoms): 45 s on one shared H100.", "rev-vdW-DF2 relaxation of a held top in our DFT code, with the learned potential PET-MAD choosing the steps (121 atoms): 332 s on 16 vCPUs (Intel Xeon).", "a run of our DFT code that needed more memory (121 atoms): 357 s on 16 vCPUs (AMD EPYC).", "rev-vdW-DF2 single point on a slab in our DFT code, with a search for lower electronic states (121 atoms): 396 s on 32 vCPUs (Intel Xeon).", "rev-vdW-DF2 force constants of an adsorbate by finite differences in our DFT code, 4 runs (121 atoms): 1,194 to 1,757 s each on 16 vCPUs (AMD EPYC, Intel Xeon)."]}